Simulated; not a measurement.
{"formula": "Zr3AlC2", "space_group": "P6_3/mmc", "property": "dilute substitutional solute", "of": {"solute": "Cu"}, "method": {"name": "r²SCAN supercell, relaxed in a fixed cell and corrected for its strain", "program": "dft", "known_error": "In pure non-magnetic metals, plain r²SCAN missed 22 measured heats of solution by 0.13 eV on average and up to 0.5, 32 changes of volume by 0.6 Å³ and up to 3.8, with transition metals' the worst, and 18 bindings with a vacancy by 0.07 eV and up to 0.2, and all three heats at saturation were 0.3 to 0.7 eV too high; no compound was checked."}, "notes": ["One atom of Cu took the place of one of Al or C or Zr in a supercell of 108 atoms that repeats every 10.0 Å, and the atoms were relaxed in the fixed cell. Each of four unlike sites was calculated.", "An element's sites are numbered in the order in which the structure lists them."], "values": {"replaces": "Al", "heat_of_solution_from_its_element_eV": 0.66, "chemical_potential_of_the_replaced_atom_for_that_heat_from_its_element_eV": -0.73, "heat_of_solution_at_saturation_eV": 1.16, "change_of_volume_Å3_per_solute_atom": -1.7}, "structure": {"cell": {"a": 3.335, "c": 19.938}, "sites": [["Zr", "2a", 0, 0, 0], ["Zr", "4f", "1/3", "2/3", 0.1304], ["Al", "2b", 0, 0, 0.25], ["C", "4f", "1/3", "2/3", 0.5709]], "relaxed_in": "r²SCAN", "starting_structure": "a calculated one from the Open Quantum Materials Database"}, "ground_state": {"method": "r²SCAN", "program": "dft", "energy_above_hull_meV_per_atom": 18, "magnetic_order": "none"}, "notes_on_the_results": {"notes": ["Its heat of solution on Al is 0.66 eV, counted from fcc Cu (space group Fm-3m). That is for the growth of the host that favours the solute most, with a chemical potential, counted from the element at 0 K, of −0.73 eV for Al, in equilibrium with solid Zr₆Al₇ (structure by analogy) and solid ZrAl₂ from the Materials Project. The heat would be 2.80 eV on C, 3.32 eV on Zr2 and 5.96 eV on Zr1, in the growth that favours each. At saturation the heat on Al is 1.16 eV, with chemical potentials, counted from the elements at 0 K, of −0.51 eV for Cu and −0.73 eV for Al, in equilibrium with solid ZrAl₂ from the Materials Project and solid Zr₂CuAl₃ (structure by analogy). That heat depends on how stable solid Zr₂CuAl₃ really is, for which only a predicted structure was used. The higher the heat at saturation, the less dissolves.", "With the Cu on Al, relaxing moves the nearest atoms: 6 Zr by 0.02 Å inwards on average; 6 Al by 0.17 to 0.32 Å outwards. The Cu ends 1.36 Å off the site, and as nearest neighbours has 2 Al at 2.47 Å and 4 Zr at 2.92 Å. By the cell's stress and the host's bulk modulus, each atom of Cu would shrink the crystal by 1.7 Å³, or 11% of a mean atom's volume. The Cu itself has next to no moment. The cell has a net moment of 0.44 μB. The heat is that of this magnetic state, though a real metal may screen such moments, and the functional may overstate them.", "On C the Cu would change the volume by +9.5 Å³, and has 6 Zr at 2.43 to 2.63 Å. On Zr2 it would change the volume by −1.2 Å³, and has 3 C at 2.09 Å. On Zr1 it would change the volume by +0.0 Å³, and has 6 C at 2.19 to 2.81 Å.", "No site between the atoms was calculated. Each cell was relaxed again after the Cu had been pushed 0.3 Å off its place, so that no symmetry could hold it. That lowered the cell's energy by 0.24 eV for the lone Cu on Al and 0.06 eV for the lone Cu on Zr1, and the results above are for those forms. A lower form may still have been missed. Zero-point motion and the entropy of vibrations are left out."]}, "run_times": {"this_property": ["Choice of a supercell: 2 s on 16 vCPUs (AMD EPYC).", "r²SCAN single point (12 atoms, 972 k-points): 17 s on 4 vCPUs (AMD EPYC).", "r²SCAN single point, 2 runs (12 atoms, 972 k-points): 11 to 12 s each on 4 vCPUs (AMD EPYC).", "r²SCAN single point, 12 runs (108 atoms): from 52 s (108 k-points) to 14 min (108 k-points, spin-polarised) on 16 vCPUs (AMD EPYC), summing to 50 min.", "r²SCAN relaxation in a fixed cell, 16 runs (108 atoms, 18 k-points): from 38 s (4 steps) to 12 min (spin-polarised, 9 steps) on 16 vCPUs (AMD EPYC), summing to 47 min.", "Together these used 26 vCPU-hours.", "Its runs, timed or not, include those on the perfect crystal, but not any shared ones behind its elements' energies and its competing phases."]}}